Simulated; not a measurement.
{"material": "amorphous SiO₂/largely crystalline HfO₂ with an oxide layer of 75% Li and 25% Th", "family": "dipole layers between amorphous silica and largely crystalline hafnia", "design": {"dopant": "Th", "codopant": "Li", "share": 75}, "added_cations_1e14_per_cm2": {"Li": 5.44, "Th": 1.81}, "method": "Learned potentials made this structure. NEP89 quenched the two films, and PET-MAD relaxed them, and then, with every mass set to 25 u, melted the middle of the stack at 5000 K, held it at 3200 K for 4.5 ps, cooled it to 1400 K in 9 ps and then to 100 K, and relaxed it. r²SCAN at 500 eV (PAW, Γ point, dipole correction) then relaxed it for up to 12 steps, towards 0.12 eV/Å. Atoms tagged 0 stayed where the potentials put them, and those tagged 2 moved as one body. The undoped stacks' and crystalline oxides' values were calculated beforehand in the DFT code, with the same PAW files. A threshold shift is the vacuum step of a blank, which is the same stack with a layer of HfO₂, less this stack's.", "check_against_measurements": "This method missed its check: for six elements, differences between mean shifts were 0.32 V off, where 0.25 was allowed and predicting no change gives 0.44. That supports a large change's direction, and not its size. The other quantities are unchecked. No measured shift was compared for Li. No measured shift was compared for Th.", "limits": "There is no silicon channel, gate metal or fixed charge, and the layer was put at the interface by hand. The potentials have no explicit long-range electrostatics. PET-MAD's energies favour large dipoles more than r²SCAN's do, so it probably exaggerates differences between layers. The slab's free faces can set its gap. The melt's height is fixed by an assumed volume for each oxide, which the added thickness mostly repeats.", "note": "This is one small glass. Its step scatters from glass to glass by 0.6 to 1.2 V, depending on the layer, so only the mean of many is a prediction. A state's shares are as the DFT code divides it among the atoms, and another division would give other shares.", "zero_of_the_shifts": "The blank only adds HfO₂ to HfO₂, which should shift nothing, yet its vacuum step lies 0.26 ± 0.05 V from that of the stack with no layer, for an unknown cause. So the zero of these shifts is unsure by about that much, and those from the blank were mostly more negative than the measured ones.", "threshold_shift_of_all_cells_V": {"mean": -0.895, "standard_error": 0.072, "cells": 128, "mean_from_the_stack_with_no_layer": -0.631}, "r2SCAN": {"vacuum_step_hafnia_less_silica_eV": -1.241, "slab_gap_eV": 3.719, "highest_filled_state_shares": {"O": 0.93, "Si": 0.05, "Hf": 0.0, "Th": 0.0, "Li": 0.01}, "lowest_empty_state_shares": {"O": 0.39, "Si": 0.0, "Hf": 0.61, "Th": 0.0, "Li": 0.0}, "threshold_shift_V": 0.445, "largest_force_left_eV_per_angstrom": 0.102, "dopants": {"Li": {"effective_coordination_number": 3.06, "oxygen_bond_angstrom": 1.942, "share_of_its_oxygens_on_Si": 0.67, "share_of_its_oxygens_on_Hf": 0.44}, "Th": {"effective_coordination_number": 5.39, "oxygen_bond_angstrom": 2.334, "share_of_its_oxygens_on_Si": 0.5, "share_of_its_oxygens_on_Hf": 0.58}}, "Si_O_Si_bridges": 42, "oxygens_on_one_Si": 11, "O_O_bonds": 0}, "structure_from_the_learned_potentials": {"cell_angstrom": [10.5, 10.5, 28.0], "elements": "O Si O O Si O O O Si O O O Si Si O O Si O O Si Si Si O O O O O O O Si Si O O Si O Si Si O Si O O O O O O O Si O O Si O Si O Si O Si O O O Si O O O Si O O Si Si O O O O O O Hf O O Hf O Hf O Hf O O Hf O O O O O O Hf O O Hf Hf O O Hf O Hf O O O O O O Hf Hf Hf O Hf O Hf Hf O Hf O O O O Hf O O O Hf Hf O O Hf O O O Hf O O Hf O O O Hf O O O Th O Li Th O O O O Li Li Li Li O Li O", "tags": "111010011110011110000000011011011100110100001000111110100110100100001011222122221211212122112121111122112111112221121122112212211222121112221221111111111111111", "positions_angstrom": [[0.275, 8.569, 12.323], [9.464, 9.501, 12.072], [5.994, 6.158, 9.159], [5.727, 4.44, 7.379], [6.539, 6.298, 13.904], [9.86, 3.636, 5.979], [4.069, 10.345, 7.718], [7.456, 7.864, 10.437], [9.313, 0.286, 14.529], [6.868, 3.822, 9.748], [6.024, 7.416, 12.717], [3.89, 1.062, 5.375], [5.192, 7.603, 6.163], [5.944, 1.01, 11.195], [0.986, 4.563, 10.032], [3.24, 5.638, 9.079], [1.666, 5.911, 9.314], [2.062, 2.992, 5.728], [9.553, 6.292, 6.137], [6.739, 4.906, 8.536], [4.602, 10.347, 6.172], [10.162, 10.208, 6.605], [0.714, 2.523, 7.915], [4.682, 3.587, 5.291], [3.867, 2.398, 7.634], [8.214, 8.682, 12.74], [10.129, 1.591, 15.1], [0.279, 1.008, 5.808], [8.848, 2.16, 9.043], [8.454, 8.64, 9.422], [3.622, 2.554, 6.014], [1.383, 7.087, 10.407], [5.044, 1.847, 12.198], [6.86, 8.481, 11.816], [6.201, 0.14, 6.34], [4.479, 6.776, 9.007], [1.631, 8.373, 11.344], [0.598, 1.831, 10.448], [4.22, 1.172, 8.66], [3.036, 1.275, 9.798], [7.399, 4.626, 5.403], [4.439, 8.884, 5.465], [8.222, 4.952, 7.85], [5.248, 6.187, 5.368], [5.543, 1.12, 9.584], [1.017, 6.368, 7.844], [5.783, 4.693, 5.786], [9.318, 7.638, 8.473], [0.587, 3.768, 12.708], [0.281, 3.643, 11.172], [1.61, 9.726, 10.42], [1.993, 0.734, 10.894], [9.509, 0.399, 12.869], [8.778, 4.847, 6.303], [6.135, 9.92, 11.623], [7.301, 9.563, 6.842], [8.658, 9.953, 6.064], [9.691, 3.538, 16.72], [5.527, 5.07, 13.822], [10.303, 7.266, 7.228], [7.431, 1.712, 11.22], [10.142, 0.188, 8.159], [4.367, 7.405, 7.533], [8.036, 2.84, 10.261], [7.586, 9.566, 8.445], [0.325, 8.695, 6.574], [10.347, 1.604, 8.926], [0.586, 2.57, 6.3], [9.162, 3.699, 11.055], [6.732, 8.081, 6.44], [9.265, 9.627, 10.463], [4.266, 7.767, 10.209], [8.776, 9.463, 20.695], [5.277, 6.74, 20.894], [1.778, 8.214, 22.28], [6.557, 7.177, 15.328], [3.519, 1.818, 22.704], [0.024, 0.378, 21.174], [5.27, 4.211, 20.697], [0.024, 5.627, 21.18], [5.091, 2.607, 16.631], [5.279, 8.213, 22.284], [3.641, 2.692, 18.766], [3.386, 0.615, 15.065], [7.025, 0.376, 21.181], [7.741, 0.266, 14.99], [7.023, 1.816, 22.709], [1.947, 2.536, 16.951], [0.027, 9.509, 22.647], [1.775, 6.74, 20.892], [8.729, 0.788, 17.327], [8.858, 4.149, 18.515], [1.774, 1.49, 20.888], [7.171, 2.972, 18.156], [8.771, 2.963, 22.285], [1.575, 9.366, 18.541], [0.079, 2.859, 18.857], [1.86, 5.213, 16.991], [7.012, 1.705, 16.439], [5.194, 5.256, 16.915], [1.771, 2.962, 22.281], [7.03, 9.51, 22.657], [3.566, 5.285, 19.001], [8.646, 5.867, 17.288], [3.526, 7.07, 22.704], [3.524, 10.342, 18.743], [5.524, 0.084, 16.846], [5.258, 3.898, 18.498], [0.119, 1.658, 17.172], [3.438, 6.534, 17.072], [0.023, 1.815, 22.705], [3.525, 5.627, 21.179], [8.776, 6.74, 20.893], [3.562, 1.255, 16.966], [1.924, 3.889, 18.575], [8.774, 1.493, 20.891], [0.184, 6.504, 17.237], [2.008, 7.508, 18.114], [3.529, 9.512, 22.655], [0.028, 7.067, 22.708], [7.443, 3.143, 15.166], [8.755, 9.728, 18.574], [5.282, 9.46, 20.699], [5.275, 1.489, 20.895], [6.885, 5.392, 19.045], [8.778, 8.214, 22.281], [7.024, 5.625, 21.182], [0.069, 5.424, 19.002], [10.368, 6.133, 15.292], [3.524, 0.376, 21.178], [7.014, 4.258, 22.658], [1.781, 9.461, 20.694], [10.154, 9.431, 14.907], [5.271, 2.964, 22.283], [6.987, 0.155, 19.163], [0.075, 0.197, 19.06], [5.455, 9.494, 18.523], [8.765, 4.212, 20.7], [7.028, 7.066, 22.709], [1.771, 4.211, 20.698], [6.754, 6.621, 17.322], [0.016, 4.258, 22.654], [3.52, 4.261, 22.655], [2.942, 7.803, 15.591], [9.468, 4.164, 14.551], [8.095, 5.831, 13.709], [4.231, 7.456, 11.952], [1.988, 9.466, 14.48], [1.585, 10.483, 16.889], [2.709, 8.318, 12.538], [4.936, 7.657, 17.937], [7.308, 8.481, 17.872], [5.541, 3.614, 12.63], [6.558, 9.296, 15.417], [9.316, 7.426, 14.251], [5.626, 4.055, 15.389], [10.179, 8.386, 17.944], [3.676, 1.421, 13.332], [2.186, 0.766, 12.458]]}, "structure_after_r2SCAN": {"cell_angstrom": [10.5, 10.5, 28.0], "elements": "O Si O O Si O O O Si O O O Si Si O O Si O O Si Si Si O O O O O O O Si Si O O Si O Si Si O Si O O O O O O O Si O O Si O Si O Si O Si O O O Si O O O Si O O Si Si O O O O O O Hf O O Hf O Hf O Hf O O Hf O O O O O O Hf O O Hf Hf O O Hf O Hf O O O O O O Hf Hf Hf O Hf O Hf Hf O Hf O O O O Hf O O O Hf Hf O O Hf O O O Hf O O Hf O O O Hf O O O Th O Li Th O O O O Li Li Li Li O Li O", "tags": "111010011110011110000000011011011100110100001000111110100110100100001011222122221211212122112121111122112111112221121122112212211222121112221221111111111111111", "positions_angstrom": [[0.148, 8.412, 12.168], [9.509, 9.557, 11.952], [6.003, 6.168, 9.147], [5.727, 4.44, 7.379], [6.803, 6.41, 13.675], [9.86, 3.636, 5.979], [4.069, 10.345, 7.718], [7.475, 7.925, 10.433], [9.695, 0.438, 14.312], [6.928, 3.876, 9.798], [6.083, 7.54, 12.633], [3.89, 1.062, 5.375], [5.192, 7.603, 6.163], [5.952, 1.125, 11.125], [1.019, 4.513, 9.901], [3.272, 5.611, 9.039], [1.698, 5.88, 9.263], [2.062, 2.992, 5.728], [9.553, 6.292, 6.137], [6.739, 4.906, 8.536], [4.602, 10.347, 6.172], [10.162, 10.208, 6.605], [0.714, 2.523, 7.915], [4.682, 3.587, 5.291], [3.867, 2.398, 7.634], [8.18, 8.96, 12.677], [10.547, 1.728, 14.825], [0.279, 1.008, 5.808], [8.87, 2.199, 9.048], [8.471, 8.657, 9.399], [3.622, 2.554, 6.014], [1.404, 7.032, 10.365], [5.054, 2.054, 12.034], [6.855, 8.644, 11.748], [6.201, 0.14, 6.34], [4.479, 6.776, 9.007], [1.578, 8.319, 11.303], [0.642, 1.83, 10.421], [4.22, 1.172, 8.66], [3.044, 1.228, 9.78], [7.399, 4.626, 5.403], [4.439, 8.884, 5.465], [8.222, 4.952, 7.85], [5.248, 6.187, 5.368], [5.583, 1.21, 9.51], [1.017, 6.368, 7.844], [5.783, 4.693, 5.786], [9.318, 7.638, 8.473], [0.862, 3.767, 12.557], [0.397, 3.598, 11.074], [1.549, 9.713, 10.425], [2.006, 0.699, 10.865], [9.809, 0.471, 12.643], [8.778, 4.847, 6.303], [6.045, 10.029, 11.538], [7.301, 9.563, 6.842], [8.658, 9.953, 6.064], [10.112, 3.694, 16.425], [5.806, 5.169, 13.597], [10.303, 7.266, 7.228], [7.476, 1.735, 11.216], [10.142, 0.188, 8.159], [4.367, 7.405, 7.533], [8.098, 2.879, 10.289], [7.586, 9.566, 8.445], [0.325, 8.695, 6.574], [10.347, 1.604, 8.926], [0.586, 2.57, 6.3], [9.268, 3.676, 11.093], [6.732, 8.081, 6.44], [9.287, 9.695, 10.362], [4.257, 7.759, 10.207], [9.22, 9.609, 20.365], [5.72, 6.886, 20.565], [2.221, 8.36, 21.95], [6.909, 7.285, 15.085], [3.962, 1.965, 22.374], [0.467, 0.524, 20.844], [5.714, 4.357, 20.368], [0.467, 5.773, 20.851], [5.512, 2.772, 16.381], [5.722, 8.36, 21.955], [4.051, 2.861, 18.478], [3.779, 0.833, 14.81], [7.468, 0.522, 20.852], [8.124, 0.461, 14.754], [7.466, 1.962, 22.379], [2.366, 2.708, 16.649], [0.47, 9.656, 22.318], [2.218, 6.886, 20.562], [9.164, 0.964, 17.038], [9.282, 4.313, 18.202], [2.217, 1.636, 20.558], [7.603, 3.127, 17.879], [9.214, 3.109, 21.955], [2.005, 9.506, 18.243], [0.508, 3.024, 18.56], [2.296, 5.39, 16.662], [7.409, 1.849, 16.186], [5.634, 5.402, 16.624], [2.215, 3.108, 21.952], [7.474, 9.656, 22.328], [3.996, 5.446, 18.688], [9.075, 6.018, 16.969], [3.97, 7.216, 22.374], [3.957, 10.501, 18.449], [5.921, 0.245, 16.541], [5.684, 4.053, 18.195], [0.549, 1.829, 16.886], [3.892, 6.695, 16.762], [0.467, 1.961, 22.375], [3.968, 5.773, 20.849], [9.219, 6.886, 20.564], [3.988, 1.432, 16.708], [2.343, 4.07, 18.249], [9.217, 1.639, 20.562], [0.615, 6.667, 16.91], [2.439, 7.665, 17.793], [3.972, 9.658, 22.326], [0.472, 7.214, 22.379], [7.821, 3.306, 14.918], [9.189, 9.884, 18.238], [5.726, 9.607, 20.369], [5.718, 1.635, 20.565], [7.332, 5.543, 18.738], [9.221, 8.36, 21.952], [7.467, 5.772, 20.853], [0.508, 5.587, 18.678], [10.762, 6.321, 14.972], [3.967, 0.522, 20.848], [7.458, 4.404, 22.329], [2.224, 9.607, 20.365], [10.502, 9.575, 14.704], [5.714, 3.11, 21.954], [7.422, 0.304, 18.833], [0.509, 0.353, 18.739], [5.886, 9.644, 18.2], [9.209, 4.359, 20.371], [7.472, 7.212, 22.38], [2.215, 4.357, 20.368], [7.183, 6.782, 17.041], [0.46, 4.404, 22.325], [3.963, 4.407, 22.326], [3.468, 7.995, 15.327], [9.766, 4.358, 14.291], [8.358, 5.993, 13.387], [4.252, 7.446, 11.966], [2.362, 9.669, 14.34], [2.018, 10.641, 16.603], [2.674, 8.31, 12.464], [5.38, 7.793, 17.685], [7.74, 8.668, 17.491], [5.629, 3.821, 12.331], [7.029, 9.412, 15.117], [9.764, 7.552, 13.893], [6.02, 4.156, 15.121], [10.627, 8.546, 17.628], [3.688, 1.764, 13.181], [2.301, 0.783, 12.406]]}, "run_times": ["melt and quench of 2 cells with the learned potential PET-MAD, 64 runs (159 atoms): 2,558 to 6,768 s each on 4 vCPUs (AMD EPYC, Intel Xeon).", "r²SCAN relaxation, 128 runs (159 atoms): 116 to 1,027 s each on 16 vCPUs (AMD EPYC, Intel Xeon).", "HSE06 single point, 4 runs (159 atoms): 545 to 753 s each on 16 vCPUs (Intel Xeon)."]}